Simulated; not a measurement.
{"formula": "Rb2LaAcSe4", "space_group": "P2/m", "property": "spin–orbit splittings at the band edges", "method": {"name": "r²SCAN with spin–orbit coupling", "program": "dft", "known_error": "In our tests on 11 semiconductors with no atom heavier than tellurium, r²SCAN's split-off energies were typically 5% under the measured ones (in Carrier and Wei, arXiv:cond-mat/0403409), while its gaps are usually too narrow, and its spin splittings have had only one test against measurement (Sakano et al., arXiv:1205.3005)."}, "notes": ["The bands, and so the gap, were made self-consistent with spin–orbit coupling, with no atom moved.", "The crystal has an inversion, which with time reversal keeps every level twofold, so no band's spins are split.", "Coordinates of k are in the reciprocal axes of the conventional cell.", "The remaining notes are on the crystal's structure and ground state.", "The gap in r²SCAN+rVV10 is typically 20 to 30% too narrow, by our tests.", "With spin–orbit coupling a gap in r²SCAN+rVV10 is usually too narrow, so it needn't be nearer the real one than the gap without."], "structure": {"cell": {"a": 7.814, "b": 4.51, "c": 8.315, "beta": 108.24}, "sites": [["Rb", "1a", 0, 0, 0], ["Rb", "1e", 0.5, 0.5, 0], ["La", "1f", 0, 0.5, 0.5], ["Ac", "1g", 0.5, 0, 0.5], ["Se", "2m", 0.2288, 0, 0.706], ["Se", "2n", 0.2567, 0.5, 0.2904]], "relaxed_in": "r²SCAN+rVV10", "starting_structure": "a calculated one from the Alexandria database"}, "values": {"r²SCAN_gap_without_the_coupling_eV": 2.72, "r²SCAN_gap_with_the_coupling_eV": 2.57, "valence_top_at": "Γ", "conduction_bottom_at": "zone-boundary point k = (0.5, 0.5, −0.5)", "valence_spin_splitting_meV": 0, "valence_spin_splitting_coefficient_α_eV_Å": 0, "conduction_spin_splitting_meV": 0, "conduction_spin_splitting_coefficient_α_eV_Å": 0}, "ground_state": {"method": "r²SCAN+rVV10", "program": "dft", "energy_above_hull_meV_per_atom": 3, "magnetic_order": "none"}, "notes_on_the_results": {"notes": ["Without the coupling, neither edge is a threefold level that lies clear of the other bands, so no split-off energy is given."]}, "run_times": {"this_property": ["r²SCAN single point, 2 runs (8 atoms): 12 s (32 k-points) and 33 s (140 k-points) on 4 vCPUs (Intel Xeon).", "r²SCAN single point with band energies, 2 runs (8 atoms, 32 k-points): 19 s (bands at 21 k-points) and 45 s (bands at 96 k-points) on 4 vCPUs (Intel Xeon).", "r²SCAN+SOC single point with band energies (8 atoms, 32 k-points, with a search for the band edges over many further k-points): 3.2 min on 16 vCPUs (Intel Xeon).", "Together these used 59 vCPU-minutes."]}}